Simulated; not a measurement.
{"formula": "Ca6GaN5", "space_group": "P6_3/mcm", "property": "Bader charges", "method": {"name": "r²SCAN, with Bader's analysis of the density", "program": "our DFT code", "known_error": "In our tests on over 100 crystals, our DFT code's and VASP's mean charges of an element differed by 0.01 e in the median, and by about 0.3 e at most, in perchlorates, where our DFT code's match a calculation with all the electrons."}, "notes": ["Sites are numbered by element in the order of the structure's list, and are given only where an element's atoms differ by 0.05 e or more.", "A Bader charge is not an oxidation state: in a salt it's usually smaller, and in an alloy it also counts how the atoms share the space.", "Our own script averages the atoms' charges, and gives any maximum of the density on a bond between two like atoms of a non-metal or metalloid to those atoms."], "structure": {"cell": {"a": 6.287, "c": 12.131}, "sites": [["Ca", "12k", 0.4099, 0, 0.1228], ["Ga", "2a", 0, 0, 0.25], ["N", "4d", "1/3", "2/3", 0], ["N", "6g", 0.7036, 0, 0.25]], "relaxed_in": "r²SCAN", "starting_structure": "a calculated one from the Materials Project"}, "values": {"mean_charges_e": {"Ca": 1.42, "Ga": 1.16, "N": -1.94}, "charges_of_unlike_sites_e": {"N1": -2.06, "N2": -1.86}, "mean_basin_volumes_Å3": {"Ca": 13.8, "Ga": 15.8, "N": 21.9}}, "ground_state": {"method": "r²SCAN", "program": "our DFT code", "energy_above_hull_meV_per_atom": 0, "magnetic_order": "none"}, "notes_on_the_results": {"notes": ["The remaining notes are on the crystal's structure and ground state.", "At its size, the gap in r²SCAN is typically 20 to 40% too narrow, by our tests, and can be under half the real one."]}, "run_times": {"this_property": ["Our DFT code, r²SCAN single point with Bader charges (24 atoms, 108 k-points): 23 s on 4 vCPUs (AMD EPYC)."]}}